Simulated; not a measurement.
{"formula": "BaLa3In2", "space_group": "Pm", "property": "orbital make-up of the electronic states", "method": {"name": "r²SCAN, with Löwdin's projections of the states", "program": "our DFT code", "known_error": "In our tests on 61 crystals, our DFT code and VASP agreed within 0.05 eV on a centre and 1 point on a share nine times in ten, but another choice of orbitals often changes a share by 10 to 60% of itself, and typically moves a centre by 0.1 eV, or by 0.3 for an early metal's d and 0.7 for a metal's p."}, "notes": ["Our DFT code projects the states on free atoms' orbitals, made orthogonal by Löwdin's method, and our own script averages over energy, so counts and shares are approximate.", "A shell's centre is the mean energy of the middle 80% of its filled states, over all its element's atoms, and its marks are the means around their 10% and 90% points. Its count includes its share of the bonds, so a formally empty shell has one too.", "Energies are from the Fermi level, and states are counted down to −12 eV, or −17 for Ba 5p, La 5d, In 5s and In 5p. A shell may have gaps between its marks, so its centre is a mean and needn't be a level. Weight in a distant band can pull a mark far out, and the centre too.", "Densities of states are of both spins, and are converged to about 5%, except beside narrow peaks and in dips. Those at the Fermi level are averaged over about 0.1 eV, so beside a steep edge they take in its tail.", "The rest of the states lies in shells that aren't named, such as most elements' outer s, or in no orbital, as between the atoms. Most metals' empty p shells aren't projected on, so their neighbours' counts and shares take in part of that weight.", "The empty d shell of Ba is projected on for the shares, and not for the counts.", "The d shells of Ba and La are wide enough to take in part of the neighbours' states, so their weight in the filled states and at the Fermi level can be too high.", "The f shell of La is empty in the free atom, so its count is mixed in from other states, and its weight in the filled states and at the Fermi level depends much on the projection.", "These states are calculated without spin–orbit coupling, which would split Ba 5p and In 5p.", "The remaining notes are on the crystal's structure and ground state.", "The crystal's relaxation began in space group Pmc2_1 with 12 atoms in the primitive cell, and didn't keep that symmetry."], "caution": "The crystal's structure or ground state is in some doubt; see the notes after the results.", "structure": {"cell": {"a": 7.307, "b": 5.712, "c": 10.061, "beta": 90.64}, "sites": [["Ba", "1a", 0, 0, 0], ["Ba", "1a", 0.498, 0, 0.07], ["La", "1a", 0.232, 0, 0.3725], ["La", "1a", 0.721, 0, 0.6993], ["La", "1b", 0.2738, 0.5, 0.8543], ["La", "1b", 0.5167, 0.5, 0.5062], ["La", "1b", 0.7866, 0.5, 0.201], ["La", "1b", 0.9809, 0.5, 0.5493], ["In", "1a", 0.2462, 0, 0.6918], ["In", "1a", 0.755, 0, 0.3756], ["In", "1b", 0.2528, 0.5, 0.2019], ["In", "1b", 0.7475, 0.5, 0.8608]], "relaxed_in": "r²SCAN", "starting_structure": "a calculated one from the Alexandria database"}, "values": {"filled_shells": {"Ba 5p": {"electrons_per_atom": 5.9, "centre_eV": -14.17, "lower_mark_eV": -14.7, "upper_mark_eV": -13.9}, "La 5d": {"electrons_per_atom": 2.2, "centre_eV": -1.23, "lower_mark_eV": -4.2, "upper_mark_eV": -0.3}, "La 4f": {"electrons_per_atom": 0.1, "centre_eV": -0.75, "lower_mark_eV": -2.4, "upper_mark_eV": -0.2}, "In 5s": {"electrons_per_atom": 1.3, "centre_eV": -5.11, "lower_mark_eV": -5.5, "upper_mark_eV": -4.5}, "In 5p": {"electrons_per_atom": 2.5, "centre_eV": -1.12, "lower_mark_eV": -2.0, "upper_mark_eV": -0.4}}, "states_at_the_fermi_level_per_eV_per_atom": 0.58, "mean_states_per_eV_per_atom_in_ranges_from_the_fermi_level": {"−1.5 to 0 eV": 1.04, "−0.3 to 0 eV": 0.74, "0 to 0.3 eV": 0.72, "0 to 1.5 eV": 1.3}, "shares_at_the_fermi_level_percent": {"La 5d": 59, "In 5p": 19, "Ba 5d": 9, "La 4f": 6, "In 5s": 1, "the rest": 6}, "states_at_the_fermi_level_per_eV_per_atom_of_its_element": {"Ba 5d": 0.32, "La 5d": 0.68, "La 4f": 0.072, "In 5s": 0.013, "In 5p": 0.34}}, "ground_state": {"method": "r²SCAN", "program": "our DFT code", "energy_above_hull_meV_per_atom": 33, "magnetic_order": "ferromagnetic", "kind_of_order_is_decided_in_this_method": false}, "notes_on_the_results": {"notes": ["Within 1.5 eV of the Fermi level the density of states, per eV and atom and averaged over about 0.1 eV, is highest (2.85) at the upper end of that range. Within 1.5 eV of the Fermi level it is lowest (0.58) at the Fermi level.", "The remaining notes are on the crystal's structure and ground state.", "The magnetic order is undecided, since an order that lay near or below parallel spins in rougher runs has no final run on this structure. DFT often gives a metal weak moments that the real one lacks, so this one's may not be real."]}, "run_times": {"this_property": ["Our DFT code, r²SCAN single point with density of states, 2 runs (24 atoms, 72 k-points, 420-point k-mesh for the density of states, spin-polarised): 19 to 21 min each on 16 vCPUs (AMD EPYC).", "Of these, the runs added for the analysis of the shells (methods run: r²SCAN) used 5.1 vCPU-hours.", "Of these, the runs added for the analysis of the Fermi level (methods run: r²SCAN) used 5.6 vCPU-hours.", "A calculation may also rest on runs that weren't added for it."]}}